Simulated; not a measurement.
{"formula": "Ba2Zn(BO3)2", "space_group": "C2/m", "property": "spin–orbit splittings at the band edges", "method": {"name": "r²SCAN with spin–orbit coupling", "program": "dft", "known_error": "In our tests on 11 semiconductors with no atom heavier than tellurium, r²SCAN's split-off energies were typically 5% under the measured ones (in Carrier and Wei, arXiv:cond-mat/0403409), while its gaps are usually too narrow, and its spin splittings have had only one test against measurement (Sakano et al., arXiv:1205.3005)."}, "notes": ["The bands, and so the gap, were made self-consistent with spin–orbit coupling, with no atom moved.", "The crystal has an inversion, which with time reversal keeps every level twofold, so no band's spins are split.", "The remaining notes are on the crystal's structure and ground state.", "The gap in r²SCAN is typically 20 to 30% too narrow, by our tests."], "caution": "The crystal's structure or ground state is in some doubt; see the notes after the results.", "values": {"r²SCAN_gap_without_the_coupling_eV": 4.52, "r²SCAN_gap_with_the_coupling_eV": 4.51, "valence_top_at": "Γ", "conduction_bottom_at": "Γ", "valence_spin_splitting_meV": 0, "valence_spin_splitting_coefficient_α_eV_Å": 0, "conduction_spin_splitting_meV": 0, "conduction_spin_splitting_coefficient_α_eV_Å": 0}, "structure": {"cell": {"a": 9.507, "b": 5.258, "c": 6.246, "beta": 117.12}, "sites": [["Ba", "4i", 0.2132, 0, 0.6782], ["Zn", "2a", 0, 0, 0], ["B", "4i", 0.4292, 0, 0.2275], ["O", "4i", 0.2743, 0, 0.1883], ["O", "8j", 0.0084, 0.2721, 0.247]], "relaxed_in": "r²SCAN", "starting_structure": "a calculated one from the Alexandria database"}, "ground_state": {"method": "r²SCAN", "program": "dft", "energy_above_hull_meV_per_atom": 19, "magnetic_order": "none"}, "notes_on_the_results": {"notes": ["Without the coupling, the valence edge at Γ has three levels within 265 meV. With it, the second pair of levels there lies 241 meV lower than the first, and the third 264 meV lower. The closest fit to one threefold level has a split-off energy of under 1 meV. That doesn't count as a value, since unrelated levels can fit so small an energy by chance.", "Without the coupling, the conduction edge isn't a threefold level that lies clear of the other bands, so it gets no split-off energy.", "The remaining notes are on the crystal's structure and ground state.", "The crystal lies 19 meV per atom above another structure of this formula, in space group Pca2_1."]}, "run_times": {"this_property": ["r²SCAN+SOC single point with band energies (11 atoms, 72 k-points, with a search for the band edges over many further k-points): 11 s on 16 vCPUs (AMD EPYC)."]}}